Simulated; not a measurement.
{"formula": "La2RhZn6", "space_group": "P-3m1", "property": "electric field gradients and quadrupole couplings", "method": {"name": "r²SCAN", "program": "dft", "known_error": "In our tests on 74 crystals, 83 quadrupole couplings of various elements lay typically 10% from the measured ones, and within 25% four times in five, though small ones can be far off."}, "notes": ["The gradients are for atoms at rest. Vzz is the tensor's principal value of largest size. A coupling is the size of eQVzz/h, for the isotope's tabulated quadrupole moment Q (Stone, IAEA, INDC(NDS)-0833, 2021)."], "caution": "Some of these results are doubtful; see the notes after them.", "structure": {"cell": {"a": 5.833, "c": 5.853}, "sites": [["La", "2d", "1/3", "2/3", 0.1595], ["Rh", "1a", 0, 0, 0], ["Zn", "6i", 0.1709, 0.8291, 0.666]], "relaxed_in": "r²SCAN", "starting_structure": "a calculated one from the Alexandria database"}, "values": {"sites": {"La": {"Vzz_1e21_V_per_m2": 0.75, "asymmetry": 0.0, "Vzz_axis": "along c", "isotope": "139La", "quadrupole_coupling_size_MHz": 3.73, "highest_NQR_line_MHz": 0.8}, "Rh": {"Vzz_1e21_V_per_m2": 2.77, "asymmetry": 0.0}, "Zn": {"Vzz_1e21_V_per_m2": -4.22, "asymmetry": 0.11, "isotope": "67Zn", "quadrupole_coupling_size_MHz": 12.5, "highest_NQR_line_MHz": 3.73}}}, "ground_state": {"method": "r²SCAN", "program": "dft", "energy_above_hull_meV_per_atom": 98, "magnetic_order": "none"}, "notes_on_the_results": {"notes": ["At Rh and Zn, a coarser mesh of k-points may change the gradient by up to a quarter, or by 0.04 × 10²¹ V/m² where it is small."]}, "run_times": {"this_property": ["r²SCAN single point with electric field gradients, 2 runs (9 atoms): 11 s (11×11×11 k-mesh) and 19 s (2,688 k-points) on 16 vCPUs (AMD EPYC)."]}}